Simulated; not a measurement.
{"formula": "Ti3Fe4P4", "space_group": "Immm", "property": "relaxed structure and formation energy", "method": {"name": "r²SCAN", "program": "dft", "known_error": "On magnetic metals in our tests, it missed measured formation enthalpies by 0.08 eV per atom and volumes by 2% on average. Its competing phases and elements may have used any of our builds. Put on one zero, their energies agreed within 0.13 meV per atom in nine of ten, but about one magnetic run in fifty ended in another state."}, "notes": ["A learned potential took the relaxation's first steps, and DFT finished it. No distortion of lower symmetry was looked for, except any that an order of spins or orbitals brings, so the crystal may be unstable against one.", "The hull is built from a list of measured and predicted phases of these elements, in the same method. Most of those were relaxed by a learned potential and then loosely by DFT, which in a few left the potential's cell as it was.", "In our tests the cohesive energies of 22 transition metals missed by 0.4 eV per atom on average, and a compound carries its elements' errors in proportion.", "The states at the Fermi level are averaged over about 0.1 eV.", "A label such as Ti1 counts that element's sites, in the structure's order.", "The formation energy is relative to ω-Ti (lower in r²SCAN than its usual form), ferromagnetic bcc Fe and black P (measured enthalpies usually start from red P or else from white P, which lies higher).", "Our list of phases has no other structure of this formula, so none was compared.", "r²SCAN puts the magnetic metals Cr, Fe and Co too low in energy beside many of their compounds, so one that has been made can seem unstable, most of all where that element is among its competing phases. In our tests, the formation energies of CoSb, Co₂P, Zr₂Co, HfCo₂, FeGe, FeSi and Cr₃Si lay about 0.1 to 0.2 eV per atom above measured ones, but those of Pt's alloys with Cr or Fe (CrPt₃, FePt, FePt₃ and Fe₃Pt) lay about as far below.", "r²SCAN can give a metal moments that are too large, or that the real one lacks, and can choose the wrong order."], "caution": "Some of these results are doubtful; see the notes after them.", "structure": {"cell": {"a": 3.571, "b": 6.338, "c": 11.825}, "sites": [["Ti", "2a", 0, 0, 0], ["Ti", "4j", 0.5, 0, 0.3823], ["Fe", "8l", 0, 0.3028, 0.3245], ["P", "4h", 0, 0.206, 0.5], ["P", "4i", 0, 0, 0.2211]], "relaxed_in": "r²SCAN", "before_relaxation": {"source": "a calculated one from the Alexandria database", "space_group": "Immm", "cell": {"a": 3.569, "b": 6.37, "c": 11.797}, "sites": [["Ti", "2a", 0, 0, 0], ["Ti", "4j", 0.5, 0, 0.3818], ["Fe", "8l", 0, 0.3008, 0.3248], ["P", "4h", 0, 0.2038, 0.5], ["P", "4i", 0, 0, 0.2207]]}}, "values": {"formation_energy_eV_per_atom": -0.821, "energy_above_hull_meV_per_atom": 80, "cohesive_energy_eV_per_atom": 5.03, "band_gap_eV": 0.0, "states_at_fermi_level_per_eV_per_atom": 0.57, "unenhanced_sommerfeld_coefficient_mJ_per_K2_per_mol_of_atoms": 1.34, "density_g_per_cm3": 6.09, "volume_Å3_per_atom": 12.16, "magnetic_order": "antiferromagnetic", "kind_of_order_is_decided_in_this_method": true, "net_moment_μB_per_formula_unit": 0.0, "dimensions_of_bonding": 3, "is_polar": false, "nearest_neighbours_Å": {"Fe–P": 2.16, "Ti–P": 2.58}, "neighbours": {"Ti1": "6 P (4 at 2.58 and 2 at 2.61 Å), 8 Fe at 3.01 Å and 4 Ti at 3.46 Å [TiP₆ octahedron]", "Ti2": "6 P at 2.61 Å, 6 Fe (4 at 2.71 and 2 at 2.75 Å) and 3 Ti (1 at 2.78 and 2 at 3.46 Å) [distorted TiP₆ trigonal prism; 2 more P at 3.40 Å]", "Fe": "4 P (1 at 2.16, 2 at 2.25 and 1 at 2.28 Å), 3 Fe (1 at 2.50 and 2 at 2.60 Å) and 5 Ti (2 at 2.71, 1 at 2.75 and 2 at 3.01 Å) [FeP₄ tetrahedron, angles 105 to 113°]", "P1": "2 Fe at 2.16 Å (147° apart) and 6 Ti (2 at 2.58 and 4 at 2.61 Å)", "P2": "6 Fe (4 at 2.25 and 2 at 2.28 Å) and 3 Ti at 2.61 Å"}, "lowest_mixture_of_other_formulas": [{"formula": "TiFeP", "space_group": "P-62m", "share_of_atoms": 0.818, "formation_energy_eV_per_atom": -1.001, "structure_is_from": "the Materials Project"}, {"formula": "FeP", "space_group": "Pnma", "share_of_atoms": 0.182, "formation_energy_eV_per_atom": -0.45, "structure_is_from": "the Materials Project"}], "energy_above_that_mixture_meV_per_atom": 80}, "notes_on_the_results": {"notes": ["Through its 6 P, Ti1 shares edges with 6 Ti and 8 Fe, and corners with 12 Ti (Ti–P–Ti 137 to 146°) and 4 Fe. Through its 6 P, Ti2 shares faces with 3 Ti, edges with 4 Ti and 6 Fe, and corners with 6 Ti (Ti–P–Ti 137 to 146°) and 8 Fe. Through its 4 P, Fe shares edges with 5 Ti and 3 Fe, and corners with 5 Ti and 10 Fe (Fe–P–Fe 105 to 152°).", "In its magnetic order, a distortion strains the crystal by up to 0.3% and shifts atoms by up to 0.01 Å, which is averaged out in the structure that is given."]}, "run_times": {"relaxation_and_ground_state": ["The learned potential PET-OMat, first guess at the structure, which DFT may not use (11 atoms): 10 s on 4 vCPUs (AMD EPYC).", "r²SCAN single point, 9 runs (11 atoms): from 9 s (240 k-points, light settings) to 35 s (240 k-points, spin-polarised, light settings) on 4 vCPUs (AMD EPYC), summing to 3.4 min.", "r²SCAN single point, 20 runs: from 9 s (11 atoms, 240 k-points, spin-polarised, light settings) to 34 s (22 atoms, 360 k-points, spin-polarised) on 16 vCPUs (AMD EPYC), summing to 7.1 min.", "r²SCAN relaxation, 7 runs (spin-polarised): from 12 s (11 atoms, 288 k-points, 3 steps) to 40 s (22 atoms, 144 k-points, 7 steps) on 16 vCPUs (AMD EPYC), summing to 2.6 min.", "r²SCAN single point (11 atoms, 240 k-points, spin-polarised, light settings): 48 s on 4 vCPUs (AMD EPYC).", "r²SCAN single point with band energies (22 atoms, 360 k-points, bands at 258 k-points, spin-polarised): 93 s on 16 vCPUs (AMD EPYC).", "Together these used 3.3 vCPU-hours."]}}